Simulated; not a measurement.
{"formula": "Ba4InIrO8", "space_group": "Cmmm", "property": "phonon spectrum", "method": {"name": "harmonic phonons by finite displacements in r²SCAN", "program": "The DFT code for the forces and phonopy 4.13 for the interpolation, with our own scripts for the force constants and sums", "known_error": "In our tests of r²SCAN on magnetic insulators, mostly with a U, the highest optical frequency at Γ, without any longitudinal shift, was typically 1% from the measured one and at worst 35% (17 crystals), and the entropy, which lacks the spins' part, up to 22% too low (4)."}, "notes": ["The force constants are from frozen waves at 8 distinct wavevectors, on a superlattice that is at least 11 Å across.", "Its magnetic state has less symmetry than its space group, as has any distortion that comes with it, which can split modes, and where it makes two kinds of one named point, the softer is listed.", "The LO–TO splitting is from Born charges and ε∞ found by perturbation theory with PBEsol+U, on the crystal as relaxed in PBEsol+U, with a U of 2.5 eV on Ir, so the longitudinal modes and the highest frequency are less sure than the rest.", "The sums over the modes are given whether or not the crystal survives to each temperature, and leave out anharmonicity, thermal expansion and the spins' part.", "An instability between the calculated wavevectors could be missed, as could a weak one to a uniform strain.", "The Debye temperature is that of a Debye spectrum with the same mean frequency, and can lie far from the usual one, which rests on the sound waves.", "The dispersion's lines are in the reciprocal axes of the conventional cell, and run from Γ up to the wave that doubles the primitive cell. A point with * is interpolated, which is least sure for the lowest branches, and can make a real mode imaginary. At ζ = 0 the longitudinal modes have their shift for that direction. The moments make some equivalent directions unlike. Each line is only one of those, and its indices don't say which.", "Wavevectors q are in the reciprocal axes of the conventional cell. After ≡ comes the shortest equivalent one.", "The values leave out spin–orbit coupling.", "The remaining notes are on the crystal's structure and ground state.", "The magnetic orders were compared without spin–orbit coupling, which is strong on Ir, and can change which is lowest.", "r²SCAN can choose the wrong magnetic order, or give one to a crystal that really has none."], "caution": "The crystal's structure or ground state is in some doubt; see the notes after the results.", "structure": {"cell": {"a": 5.904, "b": 13.144, "c": 5.906}, "sites": [["Ba", "4i", 0, 0.3572, 0], ["Ba", "4j", 0, 0.1421, 0.5], ["In", "2a", 0, 0, 0], ["Ir", "2c", 0.5, 0, 0.5], ["O", "4i", 0, 0.1606, 0], ["O", "4j", 0, 0.3515, 0.5], ["O", "8o", 0.2582, 0, 0.2645]], "relaxed_in": "r²SCAN", "starting_structure": "a guess, made by putting other elements into another crystal's structure, and relaxing or resizing it with learned potentials"}, "values": {"has_imaginary_modes": false, "highest_frequency_cm-1": 715, "optical_frequencies_at_gamma_cm-1": [71, 85, 88, 90, 90, 95, 102, 113, 116, 127, 128, 136, 149, 154, 169, 170, 180, 184, 203, 206, 209, 215, 275, 281, 284, 300, 313, 327, 328, 332, 350, 458, 492, 509, 562, 575, 581, 619, 715], "frequencies_at_zone_boundary_cm-1": {"q = (1, 0, 0) ≡ (0, 1, 0)": [44, 45, 72, 73, 78, 85, 86, 95, 99, 106, 111, 115, 128, 128, 139, 140, 149, 169, 173, 174, 191, 200, 200, 208, 213, 273, 278, 293, 301, 310, 324, 329, 332, 378, 470, 496, 575, 581, 587, 592, 620, 710], "q = (0, 0, 1/2)": [59, 63, 66, 69, 85, 86, 92, 97, 98, 100, 120, 129, 132, 141, 150, 158, 168, 176, 181, 184, 191, 199, 203, 218, 249, 271, 283, 297, 303, 316, 324, 348, 356, 361, 472, 494, 503, 532, 544, 641, 690, 701], "q = (1, 0, 1/2) ≡ (0, 1, 1/2)": [64, 74, 82, 83, 84, 85, 91, 95, 110, 121, 123, 124, 124, 140, 152, 154, 156, 156, 161, 172, 189, 196, 211, 235, 242, 280, 285, 294, 300, 319, 323, 334, 353, 360, 427, 509, 532, 534, 553, 642, 686, 694], "q = (1/2, 1/2, 0)": [64, 68, 71, 73, 85, 88, 90, 95, 108, 109, 118, 123, 132, 141, 150, 155, 164, 166, 167, 178, 191, 197, 215, 224, 247, 261, 292, 294, 295, 318, 320, 346, 353, 371, 437, 508, 532, 536, 537, 645, 689, 698], "q = (1/2, 1/2, 1/2)": [75, 76, 77, 78, 82, 87, 90, 96, 108, 108, 115, 117, 131, 133, 140, 142, 146, 180, 202, 202, 220, 223, 228, 230, 234, 257, 273, 284, 288, 309, 341, 356, 363, 371, 461, 504, 524, 526, 578, 585, 682, 690]}, "dispersion_cm-1": {"(ζ, 0, 0)": {"ζ = 0": [0, 0, 0, 71, 85, 89, 90, 90, 95, 102, 116, 127, 128, 136, 136, 149, 154, 169, 176, 180, 184, 206, 209, 215, 267, 275, 281, 289, 300, 313, 327, 328, 350, 371, 458, 492, 509, 562, 581, 619, 646, 715], "ζ = 1/2*": [64, 67, 69, 80, 83, 85, 93, 95, 100, 117, 121, 126, 128, 141, 152, 153, 157, 165, 176, 180, 191, 194, 213, 222, 247, 262, 291, 293, 295, 318, 325, 335, 356, 373, 449, 497, 532, 535, 539, 645, 688, 696], "ζ = 1": [44, 45, 72, 73, 78, 85, 86, 95, 99, 106, 111, 115, 128, 128, 139, 140, 149, 169, 173, 174, 191, 200, 200, 208, 213, 273, 278, 293, 301, 310, 324, 329, 332, 378, 470, 496, 575, 581, 587, 592, 620, 710]}, "(0, ζ, 0)": {"ζ = 0": [0, 0, 0, 71, 85, 88, 90, 90, 95, 102, 113, 116, 127, 128, 149, 154, 159, 169, 170, 184, 185, 203, 206, 209, 215, 275, 281, 284, 300, 313, 327, 328, 332, 385, 458, 504, 562, 575, 581, 608, 619, 715], "ζ = 1/2*": [28, 28, 62, 74, 80, 84, 86, 92, 94, 107, 112, 113, 122, 143, 145, 145, 149, 156, 181, 183, 186, 202, 203, 208, 214, 274, 279, 289, 300, 312, 326, 330, 332, 382, 458, 503, 572, 575, 581, 603, 619, 713], "ζ = 1": [44, 45, 72, 73, 78, 85, 86, 95, 99, 106, 111, 115, 128, 128, 139, 140, 149, 169, 173, 174, 191, 200, 200, 208, 213, 273, 278, 293, 301, 310, 324, 329, 332, 378, 470, 496, 575, 581, 587, 592, 620, 710]}, "(0, 0, ζ)": {"ζ = 0": [0, 0, 0, 71, 85, 88, 90, 90, 102, 103, 113, 127, 128, 136, 136, 149, 154, 169, 170, 180, 187, 203, 209, 215, 260, 275, 284, 296, 300, 313, 327, 332, 350, 365, 458, 492, 509, 562, 575, 619, 650, 715], "ζ = 1/4*": [32, 40, 65, 75, 82, 86, 88, 94, 95, 101, 121, 125, 128, 132, 149, 163, 166, 168, 168, 182, 188, 203, 208, 211, 255, 279, 285, 286, 308, 310, 328, 343, 349, 364, 465, 493, 506, 550, 552, 633, 668, 711], "ζ = 1/2": [59, 63, 66, 69, 85, 86, 92, 97, 98, 100, 120, 129, 132, 141, 150, 158, 168, 176, 181, 184, 191, 199, 203, 218, 249, 271, 283, 297, 303, 316, 324, 348, 356, 361, 472, 494, 503, 532, 544, 641, 690, 701]}}, "density_of_states": {"bin_width_cm-1": 40, "percent_of_modes": [1, 9, 17, 13, 11, 8, 4, 10, 6, 3, 0, 2, 3, 4, 2, 2, 1, 4]}, "mean_frequency_cm-1": 258, "mean_frequency_by_element_cm-1": {"Ba": 104, "In": 184, "Ir": 195, "O": 351}, "debye_temperature_of_the_mean_frequency_K": 494, "widest_gap_cm-1": 42, "branch_groups": [{"branches": 34, "range_cm-1": [0, 385], "kinetic_energy_percent": {"O": 48, "Ba": 35}}, {"branches": 1, "range_cm-1": [427, 474], "kinetic_energy_percent": {"O": 98}}, {"branches": 7, "range_cm-1": [492, 715], "kinetic_energy_percent": {"O": 95}}], "zero_point_energy_meV_per_atom": 47.9, "vibrational_free_energy_meV_per_atom": {"50 K": 48, "100 K": 45, "200 K": 30, "298 K": 5, "600 K": -108, "1000 K": -316}, "vibrational_entropy_J_per_K_mol_atoms": {"50 K": 2.7, "100 K": 8.8, "200 K": 19.5, "298 K": 27.5, "600 K": 43.4, "1000 K": 55.8}, "isochoric_heat_capacity_J_per_K_mol_atoms": {"50 K": 5.7, "100 K": 12.1, "200 K": 18.5, "298 K": 21.3, "600 K": 23.9, "1000 K": 24.5}, "isochoric_specific_heat_at_298_K_J_per_g_K": 0.303, "mean_on_site_force_constant_N_per_m": {"Ba": 102, "In": 279, "Ir": 637, "O": 144}, "rms_displacement_along_one_axis_at_298_K_Å": {"Ba": 0.084, "In": 0.064, "Ir": 0.058, "O": 0.101}, "rms_displacement_along_one_axis_at_0_K_Å": {"Ba": 0.036, "In": 0.031, "Ir": 0.026, "O": 0.063}, "rms_displacement_by_axis_at_298_K_Å": {"Ba": {"a": 0.088, "b": 0.074, "c": 0.089}, "In": {"a": 0.063, "b": 0.067, "c": 0.063}, "Ir": {"a": 0.055, "b": 0.065, "c": 0.055}, "O": {"a": 0.102, "b": 0.097, "c": 0.104}}}, "ground_state": {"method": "r²SCAN", "program": "dft", "energy_above_hull_meV_per_atom": 0, "magnetic_order": "antiferromagnetic"}, "notes_on_the_results": {"notes": ["The optical frequencies at Γ are without the shift of the longitudinal modes, which takes none above the highest.", "The zone's boundary is listed only where a wave doubles the cell. The softest mode there has 50% of its kinetic energy on Ba, 23% on Ir, 14% on In and 13% on O, and moves the atoms mostly along c.", "The forces are those of its calculated antiferromagnetic order at 0 K.", "The remaining notes are on the crystal's structure and ground state.", "Without a U, the gap in r²SCAN of a compound with moments on an open d shell can be several times too narrow.", "By the formula's charges, its Ir has four 5d electrons, and in an octahedron spin–orbit coupling usually leaves such an ion with no moment (J = 0). So the real crystal may well have no moments on Ir, and no order of them. In our tests K₂OsBr₆ and Ba₂YIrO₆ kept their moments even with the coupling, though both are really non-magnetic (Warzanowski et al., doi:10.1103/PhysRevB.108.125120, 2023; and Hammerath et al., arXiv:1707.06027, 2017)."]}, "run_times": {"this_property": ["r²SCAN single point, 119 runs (spin-polarised): from 74 s (28 atoms, 128 k-points) to 3.6 min (56 atoms, 64 k-points) on 16 vCPUs, summing to 3.8 h.", "PBEsol+U single point, 6 runs (28 atoms, 18 k-points, spin-polarised): 16 to 23 s each on 4 vCPUs (AMD EPYC), summing to 2.0 min.", "PBEsol+U single point, 2 runs (28 atoms, spin-polarised): 20 s (100 k-points) and 21 s (96 k-points) on 16 vCPUs (AMD EPYC).", "PBEsol+U search for the lowest filling of the orbitals (28 atoms, 9 k-points, spin-polarised, light settings): 80 s on 4 vCPUs (AMD EPYC).", "PBEsol+U relaxation (28 atoms, 45 k-points, spin-polarised, 6 steps): 23 s on 16 vCPUs (AMD EPYC).", "PBEsol+U single point with band energies, 2 runs (28 atoms, 100 k-points, spin-polarised): 31 s (bands at 46 k-points) and 52 s (bands at 106 k-points) on 16 vCPUs (AMD EPYC).", "PBEsol+U DFPT permittivity and Born charges with their ground state (28 atoms, 100 k-points, further k-points of its own for the field's response, spin-polarised): 4.5 min on 16 vCPUs (Intel Xeon).", "phonopy, phonon spectrum and thermal properties from given force constants (14 atoms): 8 s on 4 vCPUs (Intel Xeon).", "phonopy, phonon density of states from given force constants (14 atoms): 3 s on 4 vCPUs (Intel Xeon).", "phonopy, phonon dispersion from given force constants (14 atoms): 2 s on 4 vCPUs (Intel Xeon).", "Together these used 63 vCPU-hours."]}}